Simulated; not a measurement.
{"formula": "FeRu2Rh9", "space_group": "P4/mmm", "property": "Mössbauer parameters", "of": {"nucleus": "99Ru"}, "method": {"name": "r²SCAN", "program": "dft", "known_error": "In our tests its isomer shifts missed 11 measured ones by 0.06 mm/s on average, of a range of 1.9."}, "notes": ["The parameters are for atoms at rest. Velocities are for the γ ray of 89.4 keV. The coupling is eQVzz, for the excited level's tabulated quadrupole moment Q of +231 mb (Stone, IAEA, INDC(NDS)-0833, 2021).", "The hyperfine field rests on the calculated magnetic order, leaves out its orbital and dipolar parts, which can be as large, and isn't given as a value. In our tests on two oxides, with parallel spins, it was 0.9 and 2.9 times the measured one.", "The isomer shift is against Ru metal, from the density at the nucleus by a straight line that is fitted to the measured shifts of 11 sites. Four of those are complex ions, which we calculated in salts of our own choice. We haven't compared this nucleus's calculated couplings with measured ones.", "The gradients are those of the magnetic state, whose order, uneven filling of the orbitals or slight distortion can give a site a gradient or an asymmetry that the structure's symmetry forbids.", "The remaining notes are on the crystal's structure and ground state.", "r²SCAN puts the magnetic metals Cr, Fe and Co too low in energy beside many of their compounds, so one that has been made can seem unstable, most of all where that element is among its competing phases.", "r²SCAN can give a metal moments that are too large, or that the real one lacks, and can choose the wrong order."], "caution": "Some of these results are doubtful; see the notes after them.", "values": {"sites": {"Ru": {"isomer_shift_mm_per_s": -0.08, "quadrupole_coupling_mm_per_s": -0.06, "Vzz_1e21_V_per_m2": -0.82, "asymmetry": 0.22, "Vzz_axis": "along c", "contact_hyperfine_field_T": null}}}, "structure": {"cell": {"a": 3.784, "c": 11.403}, "sites": [["Fe", "1a", 0, 0, 0], ["Ru", "2g", 0, 0, 0.3303], ["Rh", "1c", 0.5, 0.5, 0], ["Rh", "2e", 0, 0.5, 0.5], ["Rh", "2h", 0.5, 0.5, 0.3346], ["Rh", "4i", 0, 0.5, 0.1675]], "relaxed_in": "r²SCAN", "starting_structure": "a calculated one from the Alexandria database"}, "ground_state": {"method": "r²SCAN", "program": "dft", "energy_above_hull_meV_per_atom": 33, "magnetic_order": "antiferromagnetic"}, "notes_on_the_results": {"notes": ["At Ru, a coarser mesh of k-points changes the quadrupole coupling by 0.01 mm/s.", "At Ru the calculation gives a contact hyperfine field of size 2.6 T.", "By Löwdin's projections, Ru's d orbitals hold 7.18 electrons, and dxy + dx²−y² − (dxz + dyz)/2 − dz² is −0.01, with z along the axis of Vzz. These counts move charge from anions to cations, so they compare only between sites with like neighbours, and to about 0.03 electron. A positive imbalance makes Vzz more positive, but uneven p orbitals, which aren't counted, often outweigh it."]}, "run_times": {"this_property": ["r²SCAN single point with electric field gradients, 2 runs (24 atoms, spin-polarised): 1.9 min (270 k-points) and 4.4 min (576 k-points) on 16 vCPUs (Intel Xeon).", "r²SCAN single point (24 atoms, 270 k-points, spin-polarised): 65 s on 16 vCPUs (AMD EPYC).", "Together these used 2.0 vCPU-hours."]}}